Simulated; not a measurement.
{"formula": "K3Tl2InO6", "space_group": "C2/m", "property": "effective masses", "method": {"name": "r²SCAN without spin–orbit coupling or phonons, as the bare bands' conductivity masses, averaged over each edge's carriers at 300 K", "program": "The DFT code and BoltzTraP2 26.3.1", "known_error": "In our tests against HSE06 with spin–orbit coupling, r²SCAN's mean masses were 8% off for the electrons of 12 semiconductors and 13% off for the holes of nine, which were mostly too light."}, "notes": ["A carrier's mass is the harmonic mean over directions.", "The distance to the next band is the least at one k-point, among the states within 0.1 eV of the edge.", "Spin–orbit coupling on its heavy atoms can change the masses markedly.", "Coordinates of k are in the reciprocal axes of the conventional cell.", "The remaining notes are on the crystal's structure and ground state.", "The gap of an oxide of Zn, Cd, In or tetravalent Sn in r²SCAN is often half the real one."], "caution": "Some of these results are doubtful; see the notes after them.", "values": {"electron_mass_mₑ": 0.34, "electron_masses_by_direction_mₑ": {"along a": 0.31, "along b": 0.31, "normal to the ab plane": 0.43}, "electron_density_of_states_mass_mₑ": 0.34, "effective_density_of_conduction_states_at_300_K_per_cm3": 4.9e+18, "conduction_bottom_at": "Γ", "distance_to_the_next_conduction_band_eV": 2.85, "hole_mass_mₑ": 3.0, "hole_masses_by_direction_mₑ": {"at 4° from a": 2.0, "along b": 2.7, "at 4° from the normal to the ab plane": 7.5}, "hole_density_of_states_mass_mₑ": 9.6, "effective_density_of_valence_states_at_300_K_per_cm3": 7.4e+20, "valence_top_at": "near k = (0.62, 0.02, 0.04)", "distance_to_the_next_valence_band_eV": 0.0}, "structure": {"cell": {"a": 5.893, "b": 10.206, "c": 6.412, "beta": 107.85}, "sites": [["K", "2a", 0, 0, 0], ["K", "4g", 0, 0.3314, 0], ["Tl", "4h", 0, 0.1665, 0.5], ["In", "2d", 0, 0.5, 0.5], ["O", "4i", 0.2431, 0, 0.6928], ["O", "8j", 0.2248, 0.3394, 0.6923]], "relaxed_in": "r²SCAN", "starting_structure": "a calculated one from the Alexandria database"}, "ground_state": {"method": "r²SCAN", "program": "dft", "energy_above_hull_meV_per_atom": 2, "magnetic_order": "none"}, "notes_on_the_results": {"notes": ["A check of the slopes at some points suggests that the interpolation makes the holes about 8% too heavy."]}, "run_times": {"this_property": ["r²SCAN single point with band energies, 5 runs (12 atoms, 60 k-points): from 8 s (bands at 88 k-points) to 33 s (bands at 286 k-points) on 16 vCPUs, summing to 71 s.", "r²SCAN single point with band energies (12 atoms, 60 k-points, bands at 1 k-point): 15 s on 4 vCPUs (Intel Xeon).", "BoltzTraP2, band interpolation and Boltzmann transport (12 atoms, 7 bands, 595 irreducible k-points): 8 s on 4 vCPUs (Intel Xeon).", "Together these used 20 vCPU-minutes."]}}